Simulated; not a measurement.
{"formula": "SrAl2O4", "space_group": "P2_1", "property": "relaxed structure and ground state", "method": {"name": "r²SCAN+rVV10", "program": "dft", "in_general": "The crystal is relaxed with density functional theory in a plane-wave PAW code, using r²SCAN+rVV10, with spin. That is r²SCAN, a meta-GGA functional, with the nonlocal rVV10 term for dispersion forces. DFT starts from a learned potential's guess (PET-MAD or PET-OMat) where that lies near the starting structure, and from the starting structure too where the guess goes far. A few collinear magnetic orders are tried wherever a moment survives, and the relaxation keeps the starting symmetry unless such an order lowers it. All this is at 0 K, for perfectly ordered crystals, without zero-point energy, spin–orbit coupling or a Hubbard U."}, "values": {"volume_Å3_per_atom": 13.53, "density_g_per_cm3": 3.6, "formation_energy_eV_per_atom": -3.359, "cohesive_energy_eV_per_atom": 6.33, "band_gap_eV": 4.89, "least_direct_gap_eV": 4.97, "magnetic_order": "none"}, "structure": {"cell": {"a": 5.154, "b": 8.771, "c": 8.397, "beta": 93.52}, "sites": [["Sr", "2a", 0.1973, 0, 0.0319], ["Sr", "2a", 0.2511, 0.9925, 0.492], ["Al", "2a", 0.1965, 0.3234, 0.321], ["Al", "2a", 0.2227, 0.3263, 0.7091], ["Al", "2a", 0.27, 0.6557, 0.2002], ["Al", "2a", 0.2909, 0.6634, 0.8094], ["O", "2a", 0.0627, 0.2022, 0.833], ["O", "2a", 0.1034, 0.8308, 0.792], ["O", "2a", 0.1017, 0.5118, 0.7304], ["O", "2a", 0.1148, 0.2735, 0.5146], ["O", "2a", 0.3389, 0.5042, 0.3309], ["O", "2a", 0.355, 0.6054, 0.0083], ["O", "2a", 0.4047, 0.1774, 0.2685], ["O", "2a", 0.4361, 0.8234, 0.2643]], "relaxed_in": "r²SCAN+rVV10", "starting_structure": "a measured one from the Crystallography Open Database", "before_relaxation": {"space_group": "P2_1", "cell": {"a": 5.163, "b": 8.816, "c": 8.447, "beta": 93.42}, "sites": [["Sr", "2a", 0.202, 0, 0.0292], ["Sr", "2a", 0.2507, 0.9929, 0.4905], ["Al", "2a", 0.2025, 0.3222, 0.3191], ["Al", "2a", 0.2236, 0.3244, 0.7087], ["Al", "2a", 0.2713, 0.6535, 0.2003], ["Al", "2a", 0.2842, 0.6615, 0.8105], ["O", "2a", 0.064, 0.1959, 0.826], ["O", "2a", 0.094, 0.8239, 0.794], ["O", "2a", 0.102, 0.5089, 0.735], ["O", "2a", 0.124, 0.2739, 0.513], ["O", "2a", 0.345, 0.4999, 0.327], ["O", "2a", 0.349, 0.6049, 0.01], ["O", "2a", 0.411, 0.1769, 0.264], ["O", "2a", 0.436, 0.8189, 0.265]]}}, "measured": ["Measured at an unlisted temperature: a = 5.163 Å, b = 8.816 Å, c = 8.447 Å and β = 93.42° (Zeitschrift für anorganische und allgemeine Chemie, 1981; COD 2002284). The relaxed volume is 1.3% smaller. In the measured cell, the relaxed fractional coordinates put every atom within 0.07 Å of its measured place."], "notes_on_the_results": {"notes": ["Relaxed SrAl₂O₄: space group P2_1, 28 atoms in the primitive cell, 13.53 Å³ per atom, 3.60 g/cm³", "Neighbours: Sr1 has 8 O at 2.50 to 3.18 Å [2 more O at 3.56 to 3.65 Å]. Sr2 has 7 O (6 at 2.51 to 2.69 and 1 at 3.03 Å) [1 more O at 3.47 Å]. Al1, Al2, Al3 and Al4 have 4 O at 1.74 to 1.77 Å [AlO₄ tetrahedron, angles 102 to 116°]. O1, O2 and O6 have 2 Al at 1.75 to 1.77 Å (118 to 139° apart) and 2 Sr (1 at 2.50 to 2.53 and 1 at 2.99 to 3.18 Å). O3, O4, O7 and O8 have 2 Al at 1.74 to 1.77 Å (121 to 137° apart) and 2 Sr at 2.53 to 2.73 Å. O5 has 2 Al at 1.75 Å (126° apart) and 1 Sr at 2.51 Å. The shortest Al–Al distance is 3.02 Å, Sr–Al 3.22 Å and Sr–Sr 3.86 Å.", "Formation energy: −3.359 eV per atom, from fcc Sr (space group Fm-3m, ferromagnetic in r²SCAN+rVV10, unlike the real metal; the moments lower it by about 8 meV per atom), fcc Al (space group Fm-3m) and O₂ molecules.", "Magnetism: no moments survive from a start with parallel spins.", "Band gap (r²SCAN+rVV10): 4.89 eV, indirect, from the zone-boundary point k = (0.5, 0, 0) to Γ. The least direct gap is 4.97 eV, at Γ. Here k is in the reciprocal axes of the conventional cell."]}, "run_times": {"this_calculation": ["The learned potential PET-MAD, first guess at the structure, which DFT may not use (28 atoms): 14 s on 4 vCPUs (Intel Xeon).", "r²SCAN+rVV10 single point (28 atoms, 24 k-points, spin-polarised): 12 s on 16 vCPUs (AMD EPYC).", "r²SCAN+rVV10 single point (28 atoms, 108 k-points): 38 s on 4 vCPUs (Intel Xeon 6975P-C).", "r²SCAN+rVV10 relaxation (28 atoms, 24 k-points, 5 steps): 13 s on 16 vCPUs (Intel Xeon).", "r²SCAN+rVV10 single point with band energies (28 atoms, 24 k-points, bands at 66 k-points): 13 s on 16 vCPUs (AMD EPYC).", "r²SCAN+rVV10 single point with band energies (28 atoms, 24 k-points, bands at 20 k-points): 27 s on 4 vCPUs (Intel Xeon Platinum 8488C).", "Together these used 15 vCPU-minutes."]}}